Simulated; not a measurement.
{"formula": "MgFePd4Ga2", "space_group": "P4/mmm", "property": "magnetic moments under pressure", "method": {"name": "r²SCAN, from cells of slightly less and more volume with the shape and atoms relaxed, at 0 K", "program": "dft", "known_error": "In our tests of r²SCAN on three strongly magnetic metals, the net moment's fall with pressure was within 12% of the measured one in two of them, but three times too small in YFe₂, and in 29 crystals whose d ln m/d ln V was 1 or more, another meta-GGA found no magnetic order in half, and typically differed by a factor of two in the rest."}, "notes": ["The remaining notes are on the crystal's structure and ground state.", "r²SCAN puts the magnetic metals Cr, Fe and Co too low in energy beside many of their compounds, so one that has been made can seem unstable, most of all where that element is among its competing phases.", "r²SCAN can give a metal moments that are too large, or that the real one lacks, and can choose the wrong order."], "caution": "Some of these results are doubtful; see the notes after them.", "structure": {"cell": {"a": 4.378, "c": 6.06}, "sites": [["Mg", "1a", 0, 0, 0], ["Fe", "1d", 0.5, 0.5, 0.5], ["Pd", "4i", 0, 0.5, 0.259], ["Ga", "1b", 0, 0, 0.5], ["Ga", "1c", 0.5, 0.5, 0]], "relaxed_in": "r²SCAN", "starting_structure": "a calculated one from the Open Quantum Materials Database"}, "values": {"log_moment_slope_with_log_volume": null, "hydrostatic_bulk_modulus_GPa": null}, "ground_state": {"method": "r²SCAN", "program": "dft", "energy_above_hull_meV_per_atom": 56, "magnetic_order": "antiferromagnetic"}, "notes_on_the_results": {"notes": ["Under pressure the cell's shape doesn't follow smoothly, so the numbers that follow may be far off, and don't count as results. With 2% less and more volume (steps of 0.02 in ln V), and the shape and atoms relaxed, in the same magnetic order, the pressure changes by +3.09 and −2.85 GPa, which is a bulk modulus of 148 GPa. Each 1% of volume changes a by 0.08% and c by 0.83%. The integral of the spin density's size, which is 0.50 μB per atom, changes by −1.07% when squeezed and by +1.00% when stretched, so d ln m/d ln V is 0.52."]}, "run_times": {"this_property": ["r²SCAN relaxation in a fixed cell, 7 runs (16 atoms, 384 k-points, spin-polarised): from 35 s (1 step) to 50 s (3 steps) on 16 vCPUs (Intel Xeon), summing to 5.1 min."]}}